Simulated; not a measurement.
{"material": "amorphous SiO₂/largely crystalline HfO₂ with an oxide layer of 50% Ac and 50% Tl, at 3.6×10¹⁴ cations/cm²", "family": "thinner and thicker dipole layers between amorphous silica and largely crystalline hafnia", "design": {"dopant": "Ac", "codopant": "Tl", "share": 50, "cations": 4}, "added_cations_1e14_per_cm2": {"Ac": 1.81, "Tl": 1.81}, "method": "Learned potentials made this structure. NEP89 quenched the two films, and PET-MAD relaxed them, and then, with every mass set to 25 u, melted the middle of the stack at 5000 K, held it at 3200 K for 4.5 ps, cooled it to 1400 K in 9 ps and then to 100 K, and relaxed it. r²SCAN at 500 eV (PAW, Γ point, dipole correction) then relaxed it for up to 12 steps, towards 0.12 eV/Å. Atoms tagged 0 stayed where the potentials put them, and those tagged 2 moved as one body. The undoped stacks' and crystalline oxides' values were calculated beforehand in the DFT code, with the same PAW files. A threshold shift is the vacuum step of a blank, which is the same stack with a layer of HfO₂, less this stack's. The blank's layer has as many cations as this one. What HSE06 adds to the blank is taken from a blank with eight. No cell was tested for whether bonds still join the silica to the hafnia.", "check_against_measurements": "At this dose the method failed its check. With La, Al and Y, mean shifts from the blank were 0.165 V off, where predicting no shift gives 0.166, though the three came out in the measured order. From the stack with no layer, which wasn't the check's zero, they were 0.05 V off. The measured values were interpolated or scaled from other doses, and the other elements and quantities are unchecked at this one. No measured shift was compared for Ac. No measured shift was compared for Tl.", "limits": "There is no silicon channel, gate metal or fixed charge, and the layer was put at the interface by hand. The potentials have no explicit long-range electrostatics. PET-MAD's energies favour large dipoles more than r²SCAN's do, so it probably exaggerates differences between layers. The slab's free faces can set its gap. The melt's height is fixed by an assumed volume for each oxide, which the added thickness mostly repeats.", "note": "This is one small glass. Its step scatters from glass to glass by 0.6 to 1.2 V, depending on the layer, so only the mean of many is a prediction. A state's shares are as the DFT code divides it among the atoms, and another division would give other shares.", "zero_of_the_shifts": "The blank only adds HfO₂ to HfO₂, which should shift nothing, yet its vacuum step lies 0.21 ± 0.05 V from that of the stack with no layer, for an unknown cause. So the zero of these shifts is unsure by about that much, and those from the blank were mostly more negative than the measured ones.", "threshold_shift_of_all_cells_V": {"mean": -0.551, "standard_error": 0.073, "cells": 127, "mean_from_the_stack_with_no_layer": -0.332}, "r2SCAN": {"vacuum_step_hafnia_less_silica_eV": -0.538, "slab_gap_eV": 3.845, "highest_filled_state_shares": {"O": 0.96, "Si": 0.0, "Hf": 0.04, "Tl": 0.0, "Ac": 0.0}, "lowest_empty_state_shares": {"O": 0.41, "Si": 0.01, "Hf": 0.09, "Tl": 0.39, "Ac": 0.1}, "threshold_shift_V": 0.024, "largest_force_left_eV_per_angstrom": 0.13, "dopants": {"Ac": {"effective_coordination_number": 5.49, "oxygen_bond_angstrom": 2.531, "share_of_its_oxygens_on_Si": 0.09, "share_of_its_oxygens_on_Hf": 1.0}, "Tl": {"effective_coordination_number": 2.97, "oxygen_bond_angstrom": 2.661, "share_of_its_oxygens_on_Si": 0.75, "share_of_its_oxygens_on_Hf": 0.38}}, "Si_O_Si_bridges": 45, "oxygens_on_one_Si": 6, "O_O_bonds": 0}, "structure_from_the_learned_potentials": {"cell_angstrom": [10.5, 10.5, 28.0], "elements": "O O O Si O O Si O O Si Si Si O O Si Si O Si O Si O Si Si Si O O Si O Si O O O Si Si O O Si O O Si O O Si O O O O O O O O O O Si O Si Si O O Si O O O O O O O O Si O O O O Hf Hf O O O O O O O O Hf Hf O O Hf O O O Hf O O O O Hf Hf O O O O Hf O Hf O O O Hf O Hf Hf O O O O O Hf Hf Hf O O O Hf Hf O O Hf O Hf O O O Hf O Hf O O O O Hf O Hf O Tl Ac O O Tl Ac O O", "tags": "01101111001111000100001000001101110101111011110100001100111001111000101021211221222121121211111111222211122221221211122112212211122222112112221111111111", "positions_angstrom": [[9.99, 1.163, 5.297], [6.813, 1.204, 10.779], [5.47, 10.239, 12.325], [6.334, 0.602, 7.086], [10.262, 8.263, 9.229], [7.963, 5.319, 12.211], [7.728, 3.686, 11.789], [0.404, 9.541, 11.316], [8.33, 4.993, 7.789], [7.31, 4.896, 9.053], [0.02, 1.92, 9.248], [4.188, 8.919, 9.633], [8.303, 9.54, 10.529], [10.494, 3.235, 10.193], [10.016, 8.405, 7.677], [2.273, 7.023, 6.907], [2.165, 5.665, 6.008], [7.777, 6.739, 11.396], [5.89, 4.426, 8.373], [10.462, 2.546, 6.086], [2.137, 4.033, 8.078], [7.879, 7.685, 5.863], [3.665, 3.56, 11.417], [8.198, 4.75, 6.172], [9.816, 9.944, 7.176], [5.176, 10.099, 6.534], [4.969, 8.501, 6.756], [7.59, 0.715, 6.068], [5.435, 4.048, 13.728], [7.268, 6.3, 9.912], [8.616, 7.689, 7.301], [4.464, 2.174, 11.233], [0.826, 4.136, 11.25], [9.703, 8.712, 10.653], [2.608, 6.528, 8.432], [7.625, 3.759, 10.178], [9.007, 10.452, 5.851], [2.102, 3.167, 11.645], [3.746, 4.559, 10.134], [7.799, 0.394, 9.781], [2.72, 0.091, 11.815], [3.49, 7.952, 6.312], [5.394, 8.601, 12.339], [9.256, 7.38, 11.444], [9.09, 1.258, 9.537], [5.173, 3.141, 15.031], [8.546, 9.016, 5.1], [8.963, 3.035, 12.528], [6.987, 0.029, 8.451], [0.841, 7.789, 6.956], [8.214, 6.169, 5.329], [1.482, 3.083, 5.725], [4.559, 8.125, 11.025], [5.25, 0.783, 11.069], [6.249, 7.796, 6.018], [5.566, 3.624, 6.974], [2.493, 5.137, 9.23], [6.795, 7.734, 12.216], [1.215, 0.909, 9.656], [2.477, 4.132, 6.493], [10.492, 2.224, 7.668], [4.103, 4.271, 12.809], [4.756, 10.442, 9.788], [2.567, 9.134, 9.592], [5.036, 8.251, 13.884], [5.664, 2.043, 7.286], [4.088, 3.887, 6.346], [4.992, 8.235, 8.345], [1.772, 10.193, 10.613], [6.736, 4.058, 5.925], [1.327, 5.367, 10.312], [9.41, 3.754, 5.742], [3.539, 0.408, 20.887], [8.897, 2.392, 16.542], [2.126, 5.664, 21.372], [6.022, 5.467, 14.201], [4.504, 9.521, 17.762], [8.747, 2.166, 22.851], [8.749, 9.162, 22.852], [2.475, 3.793, 16.938], [1.011, 0.415, 21.086], [6.262, 3.916, 21.087], [0.689, 9.166, 22.898], [6.595, 7.136, 15.002], [10.043, 0.414, 22.478], [10.164, 8.76, 17.763], [2.21, 0.147, 16.939], [2.127, 9.164, 21.372], [7.482, 3.355, 17.823], [8.748, 5.666, 22.854], [9.252, 0.663, 17.739], [8.379, 5.123, 18.078], [4.53, 1.957, 18.155], [2.036, 5.526, 19.114], [7.154, 5.836, 19.345], [10.061, 6.304, 17.991], [9.607, 7.48, 16.034], [5.716, 2.948, 16.938], [8.79, 7.409, 20.894], [3.497, 9.162, 22.845], [8.791, 0.41, 20.895], [0.688, 2.166, 22.899], [3.307, 0.351, 18.662], [7.032, 9.08, 19.119], [1.059, 5.069, 17.064], [6.263, 0.417, 21.086], [3.537, 3.912, 20.888], [1.009, 3.914, 21.084], [4.79, 7.414, 22.473], [0.134, 5.712, 15.386], [7.379, 9.166, 21.379], [2.125, 2.166, 21.371], [10.196, 1.353, 15.389], [5.936, 2.165, 22.9], [7.736, 6.259, 16.632], [7.879, 8.792, 16.032], [2.256, 2.087, 19.275], [4.79, 0.414, 22.472], [10.043, 3.914, 22.478], [9.343, 4.959, 13.894], [6.964, 1.238, 16.57], [1.012, 7.414, 21.085], [6.264, 7.416, 21.088], [3.309, 3.748, 18.739], [4.79, 3.914, 22.472], [5.937, 5.664, 22.9], [4.962, 4.564, 17.952], [0.305, 10.387, 16.58], [6.413, 3.305, 12.648], [7.377, 2.166, 21.378], [3.495, 2.163, 22.842], [3.497, 5.666, 22.843], [0.69, 5.664, 22.898], [10.042, 7.414, 22.477], [8.61, 6.858, 14.311], [0.976, 7.606, 18.78], [3.539, 7.41, 20.887], [0.387, 8.881, 15.284], [5.156, 7.292, 16.339], [8.788, 3.913, 20.895], [7.378, 5.665, 21.38], [5.937, 9.167, 22.899], [7.599, 10.059, 17.541], [2.13, 9.165, 19.268], [2.367, 1.4, 13.678], [5.298, 7.248, 18.718], [0.328, 4.804, 12.606], [8.464, 3.697, 15.122], [8.44, 0.762, 13.376], [3.331, 8.656, 15.749], [1.947, 7.127, 17.092], [10.054, 3.766, 17.497]]}, "structure_after_r2SCAN": {"cell_angstrom": [10.5, 10.5, 28.0], "elements": "O O O Si O O Si O O Si Si Si O O Si Si O Si O Si O Si Si Si O O Si O Si O O O Si Si O O Si O O Si O O Si O O O O O O O O O O Si O Si Si O O Si O O O O O O O O Si O O O O Hf Hf O O O O O O O O Hf Hf O O Hf O O O Hf O O O O Hf Hf O O O O Hf O Hf O O O Hf O Hf Hf O O O O O Hf Hf Hf O O O Hf Hf O O Hf O Hf O O O Hf O Hf O O O O Hf O Hf O Tl Ac O O Tl Ac O O", "tags": "01101111001111000100001000001101110101111011110100001100111001111000101021211221222121121211111111222211122221221211122112212211122222112112221111111111", "positions_angstrom": [[9.99, 1.163, 5.297], [6.805, 1.152, 10.79], [5.468, 10.153, 12.314], [6.334, 0.602, 7.086], [10.255, 8.232, 9.225], [7.928, 5.217, 12.172], [7.69, 3.586, 11.727], [0.387, 9.494, 11.324], [8.33, 4.993, 7.789], [7.31, 4.896, 9.053], [0.011, 1.895, 9.246], [4.172, 8.886, 9.638], [8.294, 9.486, 10.507], [10.481, 3.23, 10.154], [10.016, 8.405, 7.677], [2.273, 7.023, 6.907], [2.165, 5.665, 6.008], [7.781, 6.666, 11.413], [5.89, 4.426, 8.373], [10.462, 2.546, 6.086], [2.137, 4.033, 8.078], [7.879, 7.685, 5.863], [3.641, 3.505, 11.36], [8.198, 4.75, 6.172], [9.816, 9.944, 7.176], [5.176, 10.099, 6.534], [4.969, 8.501, 6.756], [7.59, 0.715, 6.068], [5.378, 3.9, 13.657], [7.269, 6.281, 9.914], [8.616, 7.689, 7.301], [4.435, 2.114, 11.19], [0.806, 4.11, 11.234], [9.694, 8.658, 10.657], [2.608, 6.528, 8.432], [7.618, 3.71, 10.12], [9.007, 10.452, 5.851], [2.08, 3.131, 11.585], [3.739, 4.528, 10.095], [7.798, 0.356, 9.789], [2.677, 0.085, 11.864], [3.49, 7.952, 6.312], [5.384, 8.514, 12.326], [9.256, 7.318, 11.443], [9.087, 1.222, 9.542], [4.994, 2.935, 14.88], [8.546, 9.016, 5.1], [8.918, 2.908, 12.455], [6.987, 0.029, 8.451], [0.841, 7.789, 6.956], [8.214, 6.169, 5.329], [1.482, 3.083, 5.725], [4.548, 8.058, 11.006], [5.24, 0.728, 11.083], [6.249, 7.796, 6.018], [5.566, 3.624, 6.974], [2.482, 5.134, 9.231], [6.796, 7.669, 12.21], [1.197, 0.879, 9.668], [2.477, 4.132, 6.493], [10.492, 2.224, 7.668], [4.078, 4.242, 12.733], [4.747, 10.399, 9.796], [2.554, 9.115, 9.623], [4.974, 8.094, 13.837], [5.664, 2.043, 7.286], [4.088, 3.887, 6.346], [4.992, 8.235, 8.345], [1.757, 10.174, 10.648], [6.736, 4.058, 5.925], [1.322, 5.36, 10.323], [9.41, 3.754, 5.742], [3.496, -0.006, 20.834], [8.696, 2.023, 16.48], [2.084, 5.251, 21.319], [6.019, 5.257, 14.197], [4.759, 9.489, 17.579], [8.705, 1.752, 22.798], [8.707, 8.748, 22.8], [2.337, 3.394, 16.894], [0.969, 0.002, 21.034], [6.22, 3.503, 21.034], [0.647, 8.752, 22.846], [6.5, 6.961, 15.007], [10.001, 0.001, 22.426], [10.171, 8.396, 17.831], [2.096, -0.256, 16.945], [2.085, 8.751, 21.319], [7.308, 3.081, 17.705], [8.706, 5.253, 22.801], [8.853, 0.234, 17.589], [8.301, 4.776, 18.037], [4.432, 1.686, 18.035], [1.945, 5.123, 19.064], [7.054, 5.404, 19.316], [9.991, 5.95, 17.98], [9.47, 7.172, 16.108], [5.56, 2.71, 16.792], [8.748, 6.996, 20.841], [3.455, 8.749, 22.792], [8.749, -0.004, 20.843], [0.646, 1.752, 22.847], [3.288, 0.013, 18.583], [6.958, 8.71, 19.073], [0.927, 4.676, 17.036], [6.221, 0.004, 21.033], [3.495, 3.498, 20.836], [0.967, 3.501, 21.031], [4.748, 7.001, 22.421], [0.006, 5.415, 15.394], [7.336, 8.752, 21.326], [2.083, 1.752, 21.318], [10.146, 1.067, 15.442], [5.894, 1.751, 22.847], [7.636, 5.986, 16.657], [7.657, 8.502, 16.033], [2.214, 1.664, 19.219], [4.748, 0.0, 22.419], [10.001, 3.5, 22.425], [9.242, 4.736, 13.896], [6.747, 1.054, 16.323], [0.97, 7.0, 21.033], [6.222, 7.003, 21.036], [3.216, 3.382, 18.678], [4.748, 3.501, 22.42], [5.895, 5.251, 22.848], [4.803, 4.299, 17.889], [0.112, 10.067, 16.676], [6.372, 3.193, 12.571], [7.335, 1.752, 21.326], [3.453, 1.749, 22.789], [3.455, 5.252, 22.79], [0.648, 5.25, 22.845], [10.0, 7.0, 22.425], [8.515, 6.619, 14.342], [0.978, 7.211, 18.741], [3.497, 6.997, 20.834], [0.167, 8.628, 15.324], [5.001, 7.042, 16.28], [8.746, 3.5, 20.843], [7.336, 5.252, 21.328], [5.895, 8.753, 22.847], [7.007, 9.758, 17.425], [2.251, 8.72, 19.184], [2.187, 1.481, 13.752], [5.231, 6.836, 18.689], [0.262, 4.706, 12.602], [8.391, 3.388, 15.052], [8.486, 0.612, 13.344], [3.139, 8.32, 15.641], [1.873, 6.73, 17.02], [9.902, 3.396, 17.462]]}, "run_times": ["melt and quench of 2 cells with the learned potential PET-MAD, 64 runs (152 atoms): 2,760 to 8,044 s each on 4 vCPUs (AMD EPYC).", "r²SCAN relaxation, 127 runs (152 atoms): 263 to 1,882 s each on 16 vCPUs (AMD EPYC, Intel Xeon).", "HSE06 single point, 4 runs (152 atoms): 665 to 1,235 s each on 16 vCPUs (AMD EPYC, Intel Xeon)."]}